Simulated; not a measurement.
{"formula": "MgPdAu6", "space_group": "P-6m2", "property": "electric field gradients and quadrupole couplings", "method": {"name": "r²SCAN", "program": "our DFT code", "known_error": "These runs use's own PAW data, which differ from the ground state's."}, "notes": ["The gradients are for atoms at rest. Vzz is the tensor's principal value of largest size. A coupling is the size of eQVzz/h, for the isotope's tabulated quadrupole moment Q (Stone, IAEA, INDC(NDS)-0833, 2021). A site's number counts its element's sites in the structure's order.", "Spin–orbit coupling is left out, which can move the gradients at and beside Au. In our tests it moved some heavy elements' by next to nothing, and Bi's in Bi₂Se₃ by over half."], "caution": "Some of these results are doubtful; see the notes after them.", "values": {"sites": {"Mg": {"Vzz_1e21_V_per_m2": -0.27, "asymmetry": 0.0, "isotope": "25Mg", "quadrupole_coupling_size_MHz": 1.28, "highest_NQR_line_MHz": 0.383}, "Pd": {"Vzz_1e21_V_per_m2": 0.64, "asymmetry": 0.0, "isotope": "105Pd", "quadrupole_coupling_size_MHz": 10.2, "highest_NQR_line_MHz": 3.07}, "Au1": {"Vzz_1e21_V_per_m2": 12.7, "asymmetry": 0.01, "Vzz_axis": "at right angles to c (towards a neighbouring Mg)", "isotope": "197Au", "quadrupole_coupling_size_MHz": 168, "highest_NQR_line_MHz": 84.2}, "Au2": {"Vzz_1e21_V_per_m2": -7.17, "asymmetry": 0.89, "Vzz_axis": "at right angles to c (towards a neighbouring Pd)", "isotope": "197Au", "quadrupole_coupling_size_MHz": 94.8, "highest_NQR_line_MHz": 53.3}}}, "structure": {"cell": {"a": 5.772, "c": 4.733}, "sites": [["Mg", "1a", 0, 0, 0], ["Pd", "1d", "1/3", "2/3", 0.5], ["Au", "3j", 0.4984, 0.5016, 0], ["Au", "3k", 0.8346, 0.1654, 0.5]], "relaxed_in": "r²SCAN", "starting_structure": "a calculated one from the Alexandria database"}, "ground_state": {"method": "r²SCAN", "program": "our DFT code", "energy_above_hull_meV_per_atom": 31, "magnetic_order": "none"}, "notes_on_the_results": {"notes": ["By Löwdin's projections in our DFT code, Au1's d orbitals hold 9.78 electrons, and dxy + dx²−y² − (dxz + dyz)/2 − dz² is 0.00, with z along the axis of Vzz; Au2's d orbitals hold 9.78 electrons, and dxy + dx²−y² − (dxz + dyz)/2 − dz² is 0.00, with z along the axis of Vzz. These counts move charge from anions to cations, so they compare only between sites with like neighbours, and to about 0.03 electron. A positive imbalance makes Vzz more positive, but uneven p orbitals, which aren't counted, often outweigh it.", "The gradient at Pd is what is left of large parts that cancel. In our repeats of gradients over 0.3 × 10²¹ V/m² that passed our other checks, our DFT code's and VASP's sizes differed by over a quarter at 3 of 36 sites of Pd.", "The gradient at Au1 and Au2 is less sure than the known error says. Those of linear gold(I) were 11 to 38% too small, and those of square-planar gold(III) up to 1.9 mm/s off, most of all where the measured one is near zero.", "At Mg and Pd, a coarser mesh of k-points may change the gradient by up to a quarter, or by 0.04 × 10²¹ V/m² where it is small.", "Where the asymmetry is near 1, Vzz's sign and axis say little.", "The remaining notes are on the crystal's structure and ground state.", "Another structure of this formula, one built by analogy with a form of MgPtAu₆, in space group I4/mmm, lies 25 meV per atom below the crystal."]}, "run_times": {"this_property": ["Our DFT code, r²SCAN single point with electric field gradients (8 atoms, 3,332 k-points): 1.7 min on 4 vCPUs (Intel Xeon).", "Our DFT code, r²SCAN single point with electric field gradients on a coarser k-mesh as a check (8 atoms, 1,694 k-points): 48 s on 4 vCPUs (Intel Xeon).", "Our DFT code, r²SCAN single point (8 atoms, 891 k-points): 27 s on 4 vCPUs (Intel Xeon).", "Together these used 12 vCPU-minutes."]}}